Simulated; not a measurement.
{"formula": "Ba2SnS3F2", "space_group": "Pnma", "property": "elastic stiffness", "method": {"name": "r²SCAN, from the stresses under strains of about 1% with the atoms relaxed, at 0 K", "program": "dft", "known_error": "In our tests of r²SCAN on semiconductors and insulators without moments, the bulk modulus was typically 6% from the measured one (167 crystals), and the shear modulus 4%, mostly too high (57)."}, "notes": ["The constants are the independent ones, in Voigt's notation, with x along a and y in the plane of a and b.", "The first three moduli are a polycrystal's, as Hill's means of Reuss's and Voigt's bounds, and they give the sound speeds and the Debye temperature. The hydrostatic bulk modulus is a single crystal's, in the limit of zero pressure. The minimum conductivity is Cahill's estimate of what vibrations alone would carry in the same solid fully disordered, at high temperature, and isn't the crystal's.", "An elastically stable crystal can still have unstable vibrations.", "The values leave out spin–orbit coupling.", "The remaining notes are on the crystal's structure and ground state.", "The gap in r²SCAN is typically 20 to 30% too narrow, by our tests."], "values": {"bulk_modulus_GPa": 43.4, "shear_modulus_GPa": 23.2, "young_modulus_GPa": 59.1, "poisson_ratio": 0.27, "elastically_stable": true, "elastic_constants_GPa": {"C11": 79.8, "C12": 33.9, "C13": 21.7, "C22": 78.6, "C23": 33.3, "C33": 60.9, "C44": 24.4, "C55": 21.5, "C66": 28.7}, "density_g_per_cm3": 4.56, "hydrostatic_bulk_modulus_GPa": 42.7, "bulk_modulus_bounds_GPa": [42.7, 44.1], "shear_modulus_bounds_GPa": [22.8, 23.6], "universal_anisotropy_index": 0.2, "bulk_over_shear_modulus": 1.87, "young_moduli_along_x_y_z_GPa": [64.0, 53.7, 46.0], "linear_compressibilities_along_x_y_z_per_TPa": [7.47, 4.78, 11.1], "longitudinal_sound_speed_km_per_s": 4.04, "transverse_sound_speed_km_per_s": 2.26, "mean_sound_speed_km_per_s": 2.51, "debye_temperature_K": 259, "minimum_lattice_thermal_conductivity_W_per_m_K": 0.57}, "structure": {"cell": {"a": 6.255, "b": 19.333, "c": 6.361}, "sites": [["Ba", "8d", 0.247, 0.076, -0.0025], ["Sn", "4c", 0.3431, 0.25, 0.5838], ["S", "4c", 0.2368, 0.25, 0.9584], ["S", "8d", 0.2568, 0.6373, -0.0159], ["F", "8d", 0.0009, 0.4993, 0.2528]], "relaxed_in": "r²SCAN", "starting_structure": "a measured one from the Crystallography Open Database"}, "ground_state": {"method": "r²SCAN", "program": "dft", "energy_above_hull_meV_per_atom": 0, "magnetic_order": "none"}, "run_times": {"this_property": ["r²SCAN relaxation in a fixed cell for the elastic constants, 7 runs (32 atoms, 32 k-points): from 33 s (3 steps) to 61 s (5 steps) on 16 vCPUs, summing to 5.2 min."]}}